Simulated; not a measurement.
{"formula": "AlTi4N3", "space_group": "P6_3/mmc", "property": "the optical frequencies, with the atoms that move in each", "method": {"name": "lattice dynamics at Γ, starting from the crystal as relaxed in revTPSS", "program": "VASP 6.6.1", "run_in": "revTPSS", "as_run": ["VASP calculated the vibrations at Γ from displacements in revTPSS, for the relaxed crystal."], "in_general": "The harmonic frequencies at the zone centre of the primitive cell are calculated in the ground state's own method and magnetic order, for a metal or an insulator. They leave out the longitudinal shift, anharmonicity and the rest of the zone, so they can't show that a crystal is stable. Against 15 or more crystals' measurements, r²SCAN's and HSE06's highest frequency was typically 2 or 3% off, more if soft. Our DFT code gives the force constants, or VASP the forces on displaced atoms, from which our own scripts take them. The scripts impose the crystal's symmetry and the acoustic sum rule, and find the modes."}, "notes": ["VASP calculated the vibrations at Γ from displacements in revTPSS, for the relaxed crystal."], "structure": {"cell": {"a": 2.977, "c": 23.385}, "sites": [["Al", "2c", "1/3", "2/3", 0.25], ["Ti", "4e", 0, 0, 0.1546], ["Ti", "4f", "1/3", "2/3", 0.054], ["N", "2a", 0, 0, 0], ["N", "4f", "1/3", "2/3", 0.6055]], "relaxed_in": "revTPSS", "starting_structure": "a measured one from the Crystallography Open Database"}, "values": {"lowest_optical_vibration_at_Γ_in_cm⁻¹": 70, "highest_vibration_at_Γ_without_the_longitudinal_shift_in_cm⁻¹": 614}, "notes_on_the_results": {"notes": ["Optical vibrations at Γ in cm⁻¹, each with the element that has the largest share of its kinetic energy: 70 (×2, 81% Ti), 100 (×2, 62% Ti), 105 (81% Ti), 145 (×2, 88% Ti), 155 (66% Ti), 163 (×2, 68% Al), 187 (×2, 63% Al), 218 (×2, 96% Ti), 223 (×2, 75% Ti), 224 (88% Ti), 242 (×2, 100% Ti), 242 (×2, 93% Ti), 279 (49% Al), 336 (60% Al), 346 (95% Ti), 381 (58% Ti), 402 (100% Ti), 412 (86% Ti), 512 (×2, 90% N), 512 (×2, 90% N), 576 (83% N), 576 (84% N), 585 (88% N), 587 (87% N), 594 (×2, 88% N), 596 (×2, 88% N), 604 (×2, 88% N), 606 (93% N), 606 (×2, 88% N), 614 (93% N).", "Each element's frequency in cm⁻¹, if one of its atoms moved in every primitive cell, all in step, with the other atoms held, as a root mean square over sites and directions: Al 228, Ti 277 and N 546. That leaves out the forces between an atom and its own copies, the nearest 3.0 Å away, so an atom that moved alone could be far faster. The root mean square of all the frequencies at Γ, with the three acoustic ones as zero, is 396 cm⁻¹."]}, "run_times": {"this_calculation": ["VASP, revTPSS forces in one displaced cell for Γ phonons, 12 runs (16 atoms, 867 k-points): 8.9 to 83 min each on 16 vCPUs, summing to 6.8 h."]}}